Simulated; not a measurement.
{"material": "amorphous SiO₂/largely crystalline HfO₂ with an oxide layer of 75% Nd and 25% Mo", "family": "dipole layers between amorphous silica and largely crystalline hafnia", "design": {"dopant": "Nd", "codopant": "Mo", "share": 25}, "added_cations_1e14_per_cm2": {"Mo": 1.81, "Nd": 5.44}, "method": "Learned potentials made this structure. NEP89 quenched the two films, and PET-MAD relaxed them, and then, with every mass set to 25 u, melted the middle of the stack at 5000 K, held it at 3200 K for 4.5 ps, cooled it to 1400 K in 9 ps and then to 100 K, and relaxed it. r²SCAN in our DFT code at 500 eV (PAW, Γ point, dipole correction) then relaxed it for up to 12 steps, towards 0.12 eV/Å. Atoms tagged 0 stayed where the potentials put them, and those tagged 2 moved as one body. The undoped stacks' and crystalline oxides' values were calculated beforehand in our DFT code, with the same PAW files. A threshold shift is the vacuum step of a blank, which is the same stack with a layer of HfO₂, less this stack's. The learned potential is poor for open 4f shells, so it melted La in place of Nd, and only the DFT relaxation tells the two apart. There Nd is trivalent, with its 4f electrons held in the core, so their levels are left out of the gap.", "check_against_measurements": "This method missed its check: for six elements, differences between mean shifts were 0.32 V off, where 0.25 was allowed and predicting no change gives 0.44. That supports a large change's direction, and not its size. The other quantities are unchecked. No measured shift was compared for Mo. No measured shift was compared for Nd.", "limits": "There is no silicon channel, gate metal or fixed charge, and the layer was put at the interface by hand. The potentials have no explicit long-range electrostatics. PET-MAD's energies favour large dipoles more than r²SCAN's do, so it probably exaggerates differences between layers. The slab's free faces can set its gap. The melt's height is fixed by an assumed volume for each oxide, which the added thickness mostly repeats.", "note": "This is one small glass. Its step scatters from glass to glass by 0.6 to 1.2 V, depending on the layer, so only the mean of many is a prediction. A state's shares are as our DFT code divides it among the atoms, and another division would give other shares.", "caution": "Some of these results are doubtful; see the notes after them.", "zero_of_the_shifts": "The blank only adds HfO₂ to HfO₂, which should shift nothing, yet its vacuum step lies 0.26 ± 0.05 V from that of the stack with no layer, for an unknown cause. So the zero of these shifts is unsure by about that much, and those from the blank were mostly more negative than the measured ones.", "threshold_shift_of_all_cells_V": {"mean": -0.444, "standard_error": 0.076, "cells": 126, "mean_from_the_stack_with_no_layer": -0.181}, "r2SCAN": {"vacuum_step_hafnia_less_silica_eV": -2.237, "slab_gap_eV": 2.231, "highest_filled_state_shares": {"Si": 0.03, "O": 0.95, "Hf": 0.0, "Nd": 0.01, "Mo": 0.0}, "lowest_empty_state_shares": {"Si": 0.02, "O": 0.36, "Hf": 0.0, "Nd": 0.0, "Mo": 0.61}, "threshold_shift_V": 0.442, "largest_force_left_eV_per_angstrom": 0.112, "dopants": {"Mo": {"effective_coordination_number": 4.72, "oxygen_bond_angstrom": 1.86, "share_of_its_oxygens_on_Si": 0.4, "share_of_its_oxygens_on_Hf": 0.2}, "Nd": {"effective_coordination_number": 5.5, "oxygen_bond_angstrom": 2.395, "share_of_its_oxygens_on_Si": 0.33, "share_of_its_oxygens_on_Hf": 0.56}}, "Si_O_Si_bridges": 42, "oxygens_on_one_Si": 12, "O_O_bonds": 0}, "structure_from_the_learned_potentials": {"cell_angstrom": [10.5, 10.5, 30.0], "elements": "Si O O Si O O Si O O O O O O O O O O O Si Si O Si O O O O Si Si O O Si O O Si Si O Si O Si Si O O O O Si Si O O O O O O O Si Si O O O Si Si Si O O Si O O O Si O O O Si O O O O Hf O O O O Hf O O O O Hf O O O O O O Hf O Hf O O Hf O O O O Hf Hf Hf Hf Hf O Hf Hf Hf Hf O Hf Hf Hf O Hf O O O O Hf O Hf O O O O O O O O O O Hf O O Hf O Hf O O O O O O Nd O O Mo O Mo Nd O O Nd O O O Nd O O O Nd Nd", "tags": "00100110100011011001000010011011101100100111100001101101110010010111010111121121111211222212122221221222112121112122112211122111221212221122211211111111111111111111111", "positions_angstrom": [[9.808, 4.388, 6.173], [6.827, 3.411, 7.967], [8.776, 7.526, 15.874], [0.954, 9.727, 6.621], [6.502, 7.398, 5.625], [4.955, 6.724, 10.079], [3.043, 4.576, 9.471], [2.878, 5.903, 8.529], [8.372, 7.71, 9.942], [0.759, 0.532, 5.635], [5.803, 4.938, 6.177], [9.678, 7.114, 7.629], [3.536, 4.794, 11.017], [7.484, 1.549, 12.013], [9.866, 4.404, 7.788], [3.028, 8.308, 9.467], [10.12, 1.358, 12.195], [4.779, 7.23, 7.462], [6.358, 0.833, 6.609], [0.179, 0.678, 13.557], [8.28, 4.0, 5.779], [10.03, 7.358, 6.065], [0.396, 3.266, 5.68], [7.738, 0.859, 7.507], [9.733, 5.565, 10.189], [0.888, 8.255, 5.939], [6.811, 3.658, 6.371], [0.455, 8.014, 12.875], [1.94, 10.117, 10.988], [4.859, 0.7, 7.325], [10.37, 4.32, 9.324], [4.11, 8.944, 11.789], [5.308, 4.383, 12.777], [3.263, 0.778, 7.759], [5.813, 3.267, 9.192], [2.693, 0.479, 16.638], [3.914, 7.117, 8.805], [10.159, 9.804, 7.643], [7.303, 0.908, 10.555], [6.037, 6.415, 6.82], [4.265, 3.652, 8.786], [9.65, 7.447, 12.121], [8.684, 0.517, 9.719], [1.487, 4.117, 9.363], [8.82, 6.612, 11.043], [0.844, 1.93, 6.486], [7.196, 6.24, 7.979], [6.655, 10.052, 5.628], [10.175, 5.834, 5.499], [1.863, 2.242, 11.176], [1.755, 7.719, 11.902], [2.39, 1.992, 7.048], [0.499, 7.215, 14.254], [2.773, 0.985, 10.814], [7.415, 8.677, 6.022], [9.58, 0.819, 14.73], [9.903, 3.03, 10.207], [3.313, 1.02, 9.324], [9.21, 0.554, 8.154], [8.287, 7.394, 8.397], [0.265, 2.677, 11.539], [6.299, 2.237, 5.764], [8.869, 8.301, 5.378], [2.704, 8.684, 11.014], [10.222, 1.77, 7.685], [5.706, 10.295, 13.42], [6.186, 1.818, 9.761], [5.192, 10.156, 11.903], [7.6, 8.695, 7.664], [0.424, 9.581, 13.261], [2.43, 9.941, 7.289], [10.399, 7.239, 15.77], [3.616, 8.472, 14.964], [9.522, 7.814, 20.245], [5.123, 6.902, 13.074], [6.313, 8.89, 24.611], [4.591, 4.541, 20.028], [2.848, 10.366, 21.046], [2.815, 8.893, 24.613], [7.602, 6.087, 18.444], [5.67, 8.798, 16.858], [7.135, 7.35, 16.997], [1.479, 3.16, 17.771], [4.56, 6.488, 22.609], [9.773, 5.266, 20.937], [6.532, 4.995, 20.961], [4.558, 2.49, 24.185], [9.811, 6.451, 24.57], [1.062, 9.212, 22.8], [2.811, 3.638, 24.622], [0.872, 10.258, 18.697], [6.309, 1.197, 24.556], [3.074, 5.804, 14.242], [2.812, 10.327, 23.08], [1.054, 1.242, 22.6], [6.314, 10.328, 23.083], [4.557, 1.237, 22.599], [10.458, 2.451, 20.144], [9.813, 10.332, 23.086], [9.813, 8.895, 24.618], [9.715, 10.427, 21.014], [4.562, 9.21, 22.794], [8.062, 1.241, 22.604], [4.563, 7.744, 24.19], [0.776, 6.814, 20.484], [8.075, 9.487, 20.217], [1.059, 2.49, 24.19], [2.059, 5.092, 16.946], [6.306, 3.638, 24.613], [1.439, 3.67, 19.654], [6.341, 10.444, 17.716], [3.484, 2.299, 17.015], [8.064, 7.744, 24.19], [4.896, 1.296, 18.248], [6.31, 5.078, 23.089], [2.81, 5.079, 23.095], [4.532, 7.968, 20.615], [0.33, 5.789, 16.309], [1.062, 7.746, 24.195], [9.81, 1.199, 24.56], [0.545, 3.893, 12.533], [4.672, 9.501, 19.352], [2.683, 2.088, 19.995], [9.812, 5.081, 23.096], [8.065, 6.49, 22.608], [1.05, 0.7, 20.376], [4.771, 1.849, 15.424], [6.4, 0.104, 21.002], [8.062, 3.964, 22.803], [8.066, 9.213, 22.797], [3.218, 6.679, 16.758], [2.812, 6.451, 24.566], [7.865, 8.933, 18.232], [2.808, 1.196, 24.551], [1.061, 3.965, 22.808], [6.315, 6.448, 24.56], [7.966, 6.328, 20.371], [5.535, 2.72, 20.362], [4.557, 3.961, 22.798], [8.06, 2.492, 24.19], [9.809, 3.641, 24.622], [4.488, 0.962, 20.296], [2.79, 4.811, 20.953], [1.058, 6.492, 22.612], [1.611, 1.379, 13.868], [1.194, 5.63, 18.931], [5.802, 6.352, 15.712], [3.797, 4.061, 18.292], [7.884, 2.455, 20.551], [0.574, 8.502, 16.566], [7.411, 6.095, 11.719], [5.587, 5.571, 11.536], [4.768, 6.458, 19.49], [4.356, 6.878, 14.732], [7.078, 1.503, 14.215], [6.743, 7.952, 20.678], [6.352, 10.055, 10.799], [2.774, 8.795, 17.655], [2.792, 3.696, 15.671], [7.916, 0.734, 19.009], [6.231, 4.361, 10.312], [9.746, 10.436, 16.968], [2.483, 7.82, 20.272], [7.458, 0.583, 16.28], [4.094, 0.971, 11.804], [3.496, 0.203, 14.46], [2.671, 3.722, 13.257]]}, "structure_after_r2SCAN": {"cell_angstrom": [10.5, 10.5, 30.0], "elements": "Si O O Si O O Si O O O O O O O O O O O Si Si O Si O O O O Si Si O O Si O O Si Si O Si O Si Si O O O O Si Si O O O O O O O Si Si O O O Si Si Si O O Si O O O Si O O O Si O O O O Hf O O O O Hf O O O O Hf O O O O O O Hf O Hf O O Hf O O O O Hf Hf Hf Hf Hf O Hf Hf Hf Hf O Hf Hf Hf O Hf O O O O Hf O Hf O O O O O O O O O O Hf O O Hf O Hf O O O O O O Nd O O Mo O Mo Nd O O Nd O O O Nd O O O Nd Nd", "tags": "00100110100011011001000010011011101100100111100001101101110010010111010111121121111211222212122221221222112121112122112211122111221212221122211211111111111111111111111", "positions_angstrom": [[9.808, 4.388, 6.173], [6.827, 3.411, 7.967], [9.034, 6.756, 15.619], [0.954, 9.727, 6.621], [6.502, 7.398, 5.625], [4.908, 6.724, 10.104], [3.034, 4.567, 9.455], [2.878, 5.903, 8.529], [8.364, 7.66, 9.951], [0.759, 0.532, 5.635], [5.803, 4.938, 6.177], [9.678, 7.114, 7.629], [3.531, 4.767, 11.006], [7.522, 1.363, 11.998], [9.866, 4.404, 7.788], [3.04, 8.347, 9.378], [10.25, 1.187, 12.232], [4.779, 7.23, 7.462], [6.358, 0.833, 6.609], [0.4, 0.468, 13.541], [8.28, 4.0, 5.779], [10.03, 7.358, 6.065], [0.396, 3.266, 5.68], [7.738, 0.859, 7.507], [9.665, 5.471, 10.218], [0.888, 8.255, 5.939], [6.811, 3.658, 6.371], [0.518, 7.798, 12.778], [1.94, 10.059, 10.975], [4.859, 0.7, 7.325], [10.355, 4.264, 9.342], [4.08, 8.835, 11.757], [5.25, 4.214, 12.672], [3.263, 0.778, 7.759], [5.821, 3.28, 9.197], [2.994, -0.014, 16.466], [3.914, 7.117, 8.805], [10.159, 9.804, 7.643], [7.294, 0.85, 10.511], [6.037, 6.415, 6.82], [4.265, 3.652, 8.786], [9.615, 7.365, 12.133], [8.697, 0.488, 9.708], [1.48, 4.108, 9.362], [8.757, 6.54, 11.054], [0.844, 1.93, 6.486], [7.196, 6.24, 7.979], [6.655, 10.052, 5.628], [10.175, 5.834, 5.499], [1.924, 2.178, 11.151], [1.728, 7.578, 11.69], [2.39, 1.992, 7.048], [0.736, 6.842, 14.035], [2.812, 0.901, 10.812], [7.415, 8.677, 6.022], [9.899, 0.612, 14.799], [9.96, 2.952, 10.253], [3.343, 0.976, 9.326], [9.21, 0.554, 8.154], [8.287, 7.394, 8.397], [0.318, 2.562, 11.581], [6.299, 2.237, 5.764], [8.869, 8.301, 5.378], [2.687, 8.62, 10.93], [10.222, 1.77, 7.685], [5.821, 9.978, 13.263], [6.199, 1.839, 9.788], [5.233, 10.004, 11.775], [7.6, 8.695, 7.664], [0.56, 9.334, 13.303], [2.43, 9.941, 7.289], [10.673, 6.639, 15.543], [3.666, 8.109, 15.072], [9.888, 7.122, 19.976], [5.121, 6.709, 13.139], [6.706, 8.168, 24.328], [4.997, 3.832, 19.798], [3.199, 9.706, 20.753], [3.208, 8.171, 24.33], [7.986, 5.304, 18.173], [5.962, 8.007, 16.541], [7.427, 6.551, 16.736], [1.888, 2.647, 17.57], [4.952, 5.766, 22.326], [10.205, 4.56, 20.654], [6.951, 4.262, 20.694], [4.95, 1.768, 23.902], [10.204, 5.73, 24.287], [1.454, 8.49, 22.517], [3.204, 2.916, 24.34], [1.168, 9.66, 18.437], [6.702, 0.475, 24.273], [3.234, 5.43, 14.33], [3.204, 9.605, 22.797], [1.446, 0.52, 22.317], [6.706, 9.606, 22.8], [4.95, 0.515, 22.316], [10.756, 1.791, 19.882], [10.205, 9.61, 22.803], [10.206, 8.173, 24.335], [10.09, 9.733, 20.744], [4.955, 8.488, 22.511], [8.454, 0.519, 22.321], [4.956, 7.022, 23.907], [1.162, 6.169, 20.23], [8.468, 8.745, 19.931], [1.452, 1.768, 23.907], [2.423, 4.532, 16.716], [6.699, 2.917, 24.33], [1.73, 3.063, 19.457], [6.623, 9.619, 17.467], [3.896, 1.75, 16.82], [8.457, 7.022, 23.907], [5.284, 0.594, 18.004], [6.702, 4.356, 22.806], [3.203, 4.357, 22.812], [4.91, 7.266, 20.324], [0.725, 5.197, 15.997], [1.455, 7.024, 23.912], [10.202, 0.477, 24.278], [0.634, 3.714, 12.63], [5.017, 8.8, 19.055], [3.026, 1.467, 19.72], [10.204, 4.36, 22.813], [8.458, 5.768, 22.325], [1.397, 0.075, 20.115], [5.132, 1.311, 15.251], [6.804, -0.581, 20.687], [8.455, 3.242, 22.52], [8.458, 8.491, 22.514], [3.589, 6.17, 16.744], [3.204, 5.729, 24.283], [8.126, 8.153, 17.98], [3.2, 0.475, 24.268], [1.453, 3.243, 22.525], [6.707, 5.726, 24.278], [8.355, 5.596, 20.081], [5.932, 2.008, 20.102], [4.95, 3.239, 22.515], [8.452, 1.77, 23.907], [10.202, 2.919, 24.339], [4.845, 0.287, 20.009], [3.162, 4.136, 20.684], [1.45, 5.771, 22.329], [1.894, 1.078, 13.724], [1.567, 5.01, 18.68], [6.005, 5.627, 15.517], [4.318, 3.423, 18.029], [8.236, 1.62, 20.282], [0.75, 7.878, 16.445], [7.361, 6.05, 11.756], [5.518, 5.517, 11.553], [5.208, 5.743, 19.264], [4.503, 6.498, 14.888], [7.237, 1.046, 14.188], [7.138, 7.233, 20.423], [6.32, 9.987, 10.607], [2.939, 8.346, 17.436], [3.174, 3.136, 15.464], [8.366, -0.02, 18.665], [6.239, 4.404, 10.269], [9.937, 9.812, 16.755], [2.864, 7.154, 20.007], [7.7, -0.285, 15.994], [4.148, 0.842, 11.79], [3.676, -0.255, 14.295], [2.817, 3.44, 13.159]]}, "notes_on_the_results": {"known_limit": "Where our DFT code holds a lanthanide's 4f shell in the core, it uses pslibrary's PAW files with an added f projector. That projector was set by agreement with VASP, so a repeat in VASP isn't wholly independent. "}, "run_times": ["melt and quench of 2 cells with the learned potential PET-MAD, 64 runs (167 atoms): 3,159 to 6,174 s each on 4 vCPUs (AMD EPYC).", "r²SCAN relaxation in our DFT code, 128 runs (167 atoms): 173 to 892 s each on 16 vCPUs (AMD EPYC, Intel Xeon).", "HSE06 single point in our DFT code, 4 runs (167 atoms): 528 to 905 s each on 16 vCPUs (AMD EPYC)."]}